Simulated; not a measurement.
{"formula": "Ca3Zn2Al4", "space_group": "C2/m", "property": "plasma frequency and Fermi velocity", "method": {"name": "r²SCAN", "program": "The DFT code and BoltzTraP2 26.3.1", "known_error": "In our tests on 28 metals, its plasma frequencies missed the measured ones by 13% in the median and were mostly too high, most of all in the magnets Fe and FeSn, at 1.7 and 2.6 times the measured."}, "notes": ["BoltzTraP2 interpolated the bands from 852 irreducible k-points. The sums over the Fermi surface are at 300 K, without spin–orbit coupling. The plasma frequency is Drude's, unscreened. All electrons are taken to have one mean free path λ, which isn't calculated. Correlations that make electrons heavier are left out."], "structure": {"cell": {"a": 10.735, "b": 4.563, "c": 8.768, "beta": 112.55}, "sites": [["Ca", "2a", 0, 0, 0], ["Ca", "4i", 0.3217, 0, 0.3497], ["Zn", "4i", 0.407, 0, 0.7361], ["Al", "4i", 0.0211, 0, 0.3581], ["Al", "4i", 0.2583, 0, 0.9196]], "relaxed_in": "r²SCAN", "starting_structure": "a calculated one from the Alexandria database"}, "values": {"plasma_frequency_eV": 3.39, "rms_fermi_velocity_1e5_m_per_s": 5.53, "resistivity_times_mean_free_path_1e-16_ohm_m2": 25.6, "lowest_plasma_frequency_eV": 2.87, "highest_plasma_frequency_eV": 4.17, "resistivity_times_mean_free_path_along_best_axis_1e-16_ohm_m2": 17.3, "resistivity_times_mean_free_path_along_worst_axis_1e-16_ohm_m2": 37.1}, "ground_state": {"method": "r²SCAN", "program": "dft", "energy_above_hull_meV_per_atom": 28, "magnetic_order": "none"}, "notes_on_the_results": {"notes": ["The plasma frequency is 4.17 eV at 8° from the normal to the bc plane, 2.99 at 8° from c and 2.87 along b, with a root mean square of 3.39. On their own k-mesh, these sums have 0.32 states per eV and atom at the Fermi level.", "The resistivity times λ is 17.3 × 10⁻¹⁶ Ω m² at 10° from the normal to the bc plane, 30.6 at 10° from c and 37.1 along b, with a harmonic mean of 25.6."]}, "run_times": {"this_property": ["r²SCAN single point with band energies, 5 runs (9 atoms, 240 k-points): from 8 s (bands at 116 k-points) to 19 s (bands at 852 k-points) on 16 vCPUs (AMD EPYC), summing to 67 s.", "BoltzTraP2, band interpolation and Boltzmann transport, 3 runs (9 atoms, 5 bands): from 4 s (116 irreducible k-points) to 8 s (852 irreducible k-points) on 4 vCPUs (AMD EPYC), summing to 17 s.", "Together these used 19 vCPU-minutes."]}}